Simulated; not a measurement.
{"formula": "Ti2Ni4Zn3", "space_group": "C2/m", "property": "plasma frequency and Fermi velocity", "method": {"name": "r²SCAN", "program": "The DFT code and BoltzTraP2 26.3.1", "known_error": "In our tests on 28 metals, its plasma frequencies missed the measured ones by 13% in the median and were mostly too high, most of all in the magnets Fe and FeSn, at 1.7 and 2.6 times the measured."}, "notes": ["BoltzTraP2 interpolated the bands from 1403 irreducible k-points. The sums over the Fermi surface are at 300 K, without spin–orbit coupling. The plasma frequency is Drude's, unscreened. All electrons are taken to have one mean free path λ, which isn't calculated. Correlations that make electrons heavier are left out."], "values": {"plasma_frequency_eV": 2.53, "rms_fermi_velocity_1e5_m_per_s": 2.77, "resistivity_times_mean_free_path_1e-16_ohm_m2": 24.0, "lowest_plasma_frequency_eV": 1.84, "highest_plasma_frequency_eV": 3.11, "resistivity_times_mean_free_path_along_best_axis_1e-16_ohm_m2": 16.6, "resistivity_times_mean_free_path_along_worst_axis_1e-16_ohm_m2": 39.6}, "structure": {"cell": {"a": 7.775, "b": 3.772, "c": 7.786, "beta": 102.28}, "sites": [["Ti", "4i", 0.3298, 0, 0.7845], ["Ni", "4i", 0.0077, 0, 0.3302], ["Ni", "4i", 0.336, 0, 0.1107], ["Zn", "2a", 0, 0, 0], ["Zn", "4i", 0.3405, 0, 0.438]], "relaxed_in": "r²SCAN", "starting_structure": "a calculated one from the Alexandria database"}, "ground_state": {"method": "r²SCAN", "program": "dft", "energy_above_hull_meV_per_atom": 24, "magnetic_order": "none"}, "notes_on_the_results": {"notes": ["The plasma frequency is 3.11 eV at 15° from [10−1], 2.49 along b and 1.84 at 15° from [101], with a root mean square of 2.53. On their own k-mesh, these sums have 0.40 states per eV and atom at the Fermi level.", "The resistivity times λ is 16.6 × 10⁻¹⁶ Ω m² at 18° from [10−1], 25.4 along b and 39.6 at 18° from [101], with a harmonic mean of 24.0."]}, "run_times": {"this_property": ["r²SCAN single point with band energies, 5 runs (9 atoms, 384 k-points): from 10 s (bands at 320 k-points) to 24 s (bands at 1,403 k-points) on 16 vCPUs (AMD EPYC), summing to 72 s.", "BoltzTraP2, band interpolation and Boltzmann transport, 3 runs (9 atoms, 5 bands): from 4 s (199 irreducible k-points) to 9 s (1,403 irreducible k-points) on 4 vCPUs, summing to 18 s.", "Together these used 20 vCPU-minutes."]}}